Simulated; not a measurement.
{"formula": "CuN3", "space_group": "I4_1/amd", "property": "the electronic and static permittivities, Born charges and optical vibrations at Γ", "method": {"name": "the dielectric response, starting from the crystal as relaxed in r²SCANh", "program": "our DFT code", "run_in": "r²SCANh", "by_quantity": ["birefringence: r²SCANh, of the electrons alone, at long wavelengths; in size", "refractive index: r²SCANh, of the electrons alone, at long wavelengths"], "in_general": "Perturbation theory gives the electronic permittivity and, except in most magnets, the Born charges. Where it can't take the ground state's functional, another stands in. Harmonic vibrations give the ions' part. Against measurements, r²SCAN's electronic permittivity was typically 5% off (HSE06's 2%), at worst 31% high or 66% low, and the top frequency 3%. Across 120 crystals, r²SCAN's static permittivity was typically 4% off below 20, and 21% above. Our DFT code gives the electrons' response and force constants. A repeat uses VASP. Our own scripts take slopes where runs give only forces or Berry phases, impose symmetry and sum rules, find the modes, and apply Gonze and Lee's formulas.", "caveats": ["Our DFT code calculated the response to a field and the vibrations at Γ by perturbation theory in r²SCANh, for the relaxed crystal. The force constants come from a coarser k-mesh than usual, and are corrected by the change that r²SCAN shows between the two. The field's k-mesh was a little too coarse. So the response is corrected by two thirds of the change that r²SCAN shows from that mesh to a converged one, since HSE06's electronic permittivity changed by about that share in our tests."]}, "caution": "Some of these results are doubtful; see the notes after them.", "structure": {"origin_choice": 2, "cell": {"a": 8.523, "c": 5.808}, "sites": [["Cu", "8c", 0, 0, 0], ["N", "8d", 0, 0, 0.5], ["N", "16h", 0, 0.0486, 0.6876]], "relaxed_in": "r²SCANh", "starting_structure": "a measured one from the Crystallography Open Database"}, "values": {"electronic_permittivity": 4.46, "static_permittivity": null, "refractive_index": 2.112, "birefringence": 0.876, "lowest_optical_vibration_at_Γ_in_cm⁻¹": -93, "highest_vibration_at_Γ_without_the_longitudinal_shift_in_cm⁻¹": 2234, "highest_vibration_at_Γ_with_the_longitudinal_shift_in_cm⁻¹": 2324}, "notes_on_the_results": {"notes": ["Our DFT code calculated the response to a field and the vibrations at Γ by perturbation theory in r²SCANh, for the relaxed crystal. The force constants come from a coarser k-mesh than usual, and are corrected by the change that r²SCAN shows between the two. The field's k-mesh was a little too coarse. So the response is corrected by two thirds of the change that r²SCAN shows from that mesh to a converged one, since HSE06's electronic permittivity changed by about that share in our tests. Uncorrected, its mean is 4.36.", "Electronic permittivity ε∞, with the ions held: 3.17 in the plane of a and b and 7.05 along c, with a mean of 4.46. Well below the gap and above the vibrations, the mean gives a refractive index of 2.112, and the birefringence is 0.876, with the higher index for a field along c.", "Born charges in e, as means over directions: Cu +0.97 (principal values +0.22, +1.12 and +1.56), N1 +1.77 (principal values −0.21, −0.10 and +5.64), N2 −1.37 (principal values −3.34, −0.52 and −0.26).", "The static permittivity is too unsure to count as a result. A vibration at Γ is imaginary, at 93i cm⁻¹, so in r²SCANh the crystal would distort, unless zero-point motion or heat holds it. The ions' response holds only at a minimum. Moving the atoms along the vibration at 93i cm⁻¹ would lower the space group to I-42d. From the electrons and the real vibrations alone, the static permittivity would be 3.85 in the plane of a and b and 10.8 along c, with a mean of 6.17.", "Optical vibrations at Γ, without the longitudinal shift, run from 93i to 2234 cm⁻¹, and number 45. Other imaginary ones lie at 69i and 63i cm⁻¹. The lowest one's kinetic energy is 84% N and 16% Cu, and the highest one's 100% N. With the field that a long polar wave brings, the highest frequency in any direction is 2324 cm⁻¹.", "By site, the lowest vibration's kinetic energy is 63% N2, 21% N1 and 16% Cu."], "on_the_method": {"caveats": ["The static permittivity is too unsure to count as a result. A vibration at Γ is imaginary, at 93i cm⁻¹, so in r²SCANh the crystal would distort, unless zero-point motion or heat holds it.", "Other imaginary ones lie at 69i and 63i cm⁻¹."]}}, "run_times": {"this_calculation": ["Our DFT code, r²SCANh DFPT Γ-point phonons with their ground state (16 atoms, 3×3×3 k-mesh): 7.9 min on 16 vCPUs (AMD EPYC).", "Our DFT code, r²SCAN DFPT Γ-point phonons with their ground state, 2 runs (16 atoms): 1.9 min (3×3×3 k-mesh) and 4.3 min (96 k-points) on 16 vCPUs.", "Our DFT code, r²SCANh single point (16 atoms, 3×3×3 k-mesh): 54 s on 16 vCPUs (Intel Xeon).", "Our DFT code, r²SCANh DFPT permittivity and Born charges with their ground state (16 atoms, 3×3×3 k-mesh): 3.0 min on 16 vCPUs (Intel Xeon).", "Our DFT code, r²SCAN DFPT permittivity and Born charges with their ground state (16 atoms, 3×3×3 k-mesh): 45 s on 4 vCPUs (AMD EPYC).", "Our DFT code, r²SCAN DFPT permittivity and Born charges with their ground state (16 atoms, 96 k-points, 8×8×8 k-mesh for the field's response in a reduced basis): 6.8 min on 16 vCPUs (Intel Xeon).", "Together these used 6.7 vCPU-hours."]}}